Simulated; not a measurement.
{"formula": "Ba4CoRe2O12", "space_group": "R-3m", "property": "magnetic ordering temperature, exchange couplings and magnons", "method": {"name": "r²SCAN+U (U = 2.3 eV on Co) fit to collinear orders' energies, with a classical Monte Carlo", "program": "The DFT code and UppASD 6.0.2", "known_error": "On oxides and fluorides with a U it was mostly too low, and came within a quarter of the measured ordering temperature for 7 of 9 in our first test but only 1 of 11 in a second, where it gave 0.1 to 2 times the measured one, and it was far too high for a ferromagnetic iodide."}, "notes": ["These values belong to the calculated collinear order, which may well not be the real one, and another order would have others.", "The couplings are from the energies of collinear orders, with the relaxed crystal held. 6 runs were made, in cells of up to 38 atoms. The k-meshes have 16 points.", "The values leave out spin–orbit coupling.", "The remaining notes are on the crystal's structure and ground state.", "In our tests on oxides, the gap in r²SCAN with a U missed measured ones by 0.5 eV on average, and was about as often too wide as too narrow.", "r²SCAN+U can choose the wrong magnetic order, or give one to a crystal that really has none."], "caution": "The crystal's structure or ground state is in some doubt; see the notes after the results.", "structure": {"cell": {"a": 5.715, "c": 27.807}, "sites": [["Ba", "6c", 0, 0, 0.131], ["Ba", "6c", 0, 0, 0.2919], ["Co", "3a", 0, 0, 0], ["Re", "6c", 0, 0, 0.4192], ["O", "18h", 0.1562, 0.8438, 0.4541], ["O", "18h", 0.1567, 0.8433, 0.6229]], "relaxed_in": "r²SCAN+U (U = 2.3 eV on Co)", "starting_structure": "a calculated one from the Materials Project"}, "values": {"curie_temperature_K": null}, "ground_state": {"method": "r²SCAN+U", "program": "dft", "energy_above_hull_meV_per_atom": 0, "magnetic_order": "ferromagnetic", "kind_of_order_is_decided_in_this_method": false}, "notes_on_the_results": {"notes": ["They are fitted to E = −Σ J e·e over pairs of unit vectors, so a positive J favours parallel spins. There are 2 couplings, out to 9.8 Å, which take in those of longer bonds. The fit misses the energies by 0.00 meV per spin, where those energies span 0.03 meV per spin. The spins are Co 3.0 μB, by the orders' net moments.", "No coupling reaches 0.01 meV, so its spins are as good as free, and there are no values.", "The remaining notes are on the crystal's structure and ground state.", "The magnetic order is undecided, since the lowest states are too close to rank with confidence.", "The gap depends on the order: in r²SCAN+U and on the same k-points, another state, with opposed spins and no net moment, has a gap that is 0.11 eV wider."]}, "run_times": {"this_property": ["r²SCAN+U single point, 4 runs (38 atoms, 16 k-points, spin-polarised): 15 to 33 s each on 16 vCPUs (AMD EPYC), summing to 85 s.", "r²SCAN+U single point, 2 runs (38 atoms, 16 k-points, spin-polarised): 18 to 35 s each on 4 vCPUs (AMD EPYC).", "Together these used 26 vCPU-minutes."]}}